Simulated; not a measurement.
{"formula": "C2H2F3NO", "space_group": "P2_12_12_1", "property": "electric field gradients and quadrupole couplings", "method": {"name": "r²SCAN+rVV10", "program": "dft", "known_error": "In our tests on 74 crystals, 83 quadrupole couplings of various elements lay typically 10% from the measured ones, and within 25% four times in five, though small ones can be far off."}, "notes": ["The gradients are for atoms at rest. Vzz is the tensor's principal value of largest size. A coupling is the size of eQVzz/h, for the isotope's tabulated quadrupole moment Q (Stone, IAEA, INDC(NDS)-0833, 2021). A site's number counts its element's sites in the structure's order.", "Our tests had no ²H, and no ¹⁴N in a molecule. Where water or a CH₃, NH₃ or NH₄ group turns, a measured coupling is an average, and can be far smaller.", "The remaining notes are on the crystal's structure and ground state.", "In a crystal of molecules, the gap in r²SCAN+rVV10 was typically 35 to 45% narrower than by G₀W₀ in our tests."], "values": {"sites": {"C1": {"Vzz_1e21_V_per_m2": 4.17, "asymmetry": 0.73}, "C2": {"Vzz_1e21_V_per_m2": -2.24, "asymmetry": 0.13}, "H1": {"Vzz_1e21_V_per_m2": 2.92, "asymmetry": 0.21, "isotope": "2H", "quadrupole_coupling_size_MHz": 0.202, "highest_NQR_line_MHz": 0.162}, "H2": {"Vzz_1e21_V_per_m2": 2.47, "asymmetry": 0.06, "isotope": "2H", "quadrupole_coupling_size_MHz": 0.17, "highest_NQR_line_MHz": 0.13}, "O": {"Vzz_1e21_V_per_m2": -14.9, "asymmetry": 0.17, "isotope": "17O", "quadrupole_coupling_size_MHz": 9.2, "highest_NQR_line_MHz": 2.75}, "N": {"Vzz_1e21_V_per_m2": -8.16, "asymmetry": 0.5, "Vzz_axis": "at 90° to the line to its nearest atom, an H", "isotope": "14N", "quadrupole_coupling_size_MHz": 4.04, "highest_NQR_line_MHz": 3.53}, "F1": {"Vzz_1e21_V_per_m2": 27.9, "asymmetry": 0.07}, "F2": {"Vzz_1e21_V_per_m2": 27.9, "asymmetry": 0.06}, "F3": {"Vzz_1e21_V_per_m2": 28.0, "asymmetry": 0.04}}}, "structure": {"cell": {"a": 4.46, "b": 5.735, "c": 14.247}, "sites": [["C", "4a", 0.1782, 0.0293, 0.0704], ["C", "4a", 0.2169, 0.6726, 0.1603], ["H", "4a", 0.074, 0.621, 0.8902], ["H", "4a", 0.1856, 0.8335, 0.5378], ["O", "4a", 0.0959, 0.5301, 0.4329], ["N", "4a", 0.1547, 0.1372, 0.6127], ["F", "4a", 0.0285, 0.55, 0.1057], ["F", "4a", 0.0581, 0.7387, 0.2359], ["F", "4a", 0.0652, 0.4707, 0.689]], "relaxed_in": "r²SCAN+rVV10", "starting_structure": "a measured one from the Crystallography Open Database"}, "ground_state": {"method": "r²SCAN+rVV10", "program": "dft", "energy_above_hull_meV_per_atom": 146, "magnetic_order": "none"}, "notes_on_the_results": {"notes": ["By Löwdin's projections, N's p orbital along the axis of Vzz holds 1.62 electrons, and the two across it 1.24 each on average. These counts move charge from anions to cations, so they compare only between sites with like neighbours, and to about 0.03 electron. In our tests such counts followed large changes of a gradient, but not always those of about 10%.", "The remaining notes are on the crystal's structure and ground state.", "Its volume ends 9% smaller than in the measured structure from which it began. The calculation leaves out thermal and zero-point expansion."]}, "run_times": {"this_property": ["r²SCAN+rVV10 single point with electric field gradients (36 atoms, 100 k-points): 26 s on 16 vCPUs (Intel Xeon).", "r²SCAN+rVV10 single point (36 atoms, 100 k-points): 16 s on 16 vCPUs (AMD EPYC).", "Together these used 11 vCPU-minutes."]}}